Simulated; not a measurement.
{"formula": "Sr3Sc2TeO9", "space_group": "P-3m1", "property": "refractive index and optical absorption", "method": {"name": "r²SCAN by independent particles, moved to HSE06's gap, without excitons, local fields, phonons or spin–orbit coupling", "program": "dft", "known_error": "In our tests on 54 crystals with direct gaps over 1.2 eV, it missed the refractive index measured below the gap by 3% on average, while Abbe numbers were about a quarter too high, and absorption near the edge was often only half the measured."}, "notes": ["If p, d or f levels of Te form a band edge, spin–orbit coupling mixes them, which can brighten a weak or forbidden transition, though not one that parity forbids.", "The remaining notes are on the crystal's structure and ground state.", "The gap in r²SCAN is typically 20 to 30% too narrow, by our tests."], "values": {"refractive_index_at_long_wavelengths": 1.92, "electronic_permittivity": 3.67, "refractive_index_at_589_nm": 1.95, "birefringence_at_long_wavelengths": 0.004, "birefringence_at_589_nm": 0.004, "abbe_number": 42, "onset_of_direct_absorption_at_1_per_μm_eV": 5.47, "onset_above_band_gap_eV": 0.39, "onset_of_direct_absorption_at_10_per_μm_eV": 6.09, "direct_absorption_at_589_nm_per_μm": 0, "efficiency_of_an_ideal_solar_cell_0.5_μm_thick_by_direct_absorption_percent": 0.0}, "structure": {"cell": {"a": 5.71, "c": 7.01}, "sites": [["Sr", "1a", 0, 0, 0], ["Sr", "2d", "1/3", "2/3", 0.3109], ["Sc", "2d", "1/3", "2/3", 0.8385], ["Te", "1b", 0, 0, 0.5], ["O", "3e", 0.5, 0, 0], ["O", "6i", 0.1582, 0.8418, 0.6572]], "relaxed_in": "r²SCAN", "starting_structure": "a guess, made by putting other elements into another crystal's structure, and relaxing or resizing it with learned potentials"}, "ground_state": {"method": "r²SCAN", "program": "dft", "energy_above_hull_meV_per_atom": 0, "magnetic_order": "none"}, "notes_on_the_results": {"notes": ["Every transition is moved up by 0.95 eV, which makes the least direct gap 5.16 eV, as in HSE06. The band gap in HSE06 is 5.08 eV, and without phonons nothing is absorbed between the two.", "The transition across r²SCAN's least direct gap, at Γ, is forbidden or nearly so: its Kane energy 2|p|²/m is under 0.01 eV. The first transition at that point whose mean Kane energy is 1 eV or more lies 0.32 eV higher.", "Direct absorption that is under 1 per μm, but can still matter in a thick piece, begins at the least direct gap of 5.16 eV.", "The polarisations' onsets lie close together: their spread, from where one reaches 1 per μm to where all do, is 0.03 eV.", "Up to 12 eV, the mean ε₂, smoothed, has peaks of 5.0 at 7.8 eV and 7.2 at 11.0 eV.", "The onsets share the error of HSE06's gap. In our tests on crystals other than halides to which it gave 4 to 6 eV, HSE06 missed 14 measured band gaps by 0.4 eV on average, nearly always too narrow, and 28 edges of absorption by as much, either way."]}, "run_times": {"this_property": ["HSE06 single point with band energies (15 atoms, 36 k-points, bands at 4 k-points): 15 s on 16 vCPUs (AMD EPYC).", "r²SCAN single point with independent-particle optics, 2 runs (15 atoms, 100 k-points): 24 s (1 k-point for the optics, 51 empty bands) and 20 min (69 empty bands) on 4 vCPUs (AMD EPYC).", "Together these used 84 vCPU-minutes."]}}